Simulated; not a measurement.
{"formula": "Mg2Al3CrS8", "space_group": "R-3m", "property": "orbital make-up of the electronic states", "method": {"name": "r²SCAN, with Löwdin's projections of the states", "program": "our DFT code", "known_error": "In our tests on 61 crystals, our DFT code and VASP agreed within 0.05 eV on a centre and 1 point on a share nine times in ten, but another choice of orbitals often changes a share by 10 to 60% of itself, and typically moves a centre by 0.1 eV, or by 0.3 for an early metal's d and 0.7 for a metal's p."}, "notes": ["Our DFT code projects the states on free atoms' orbitals, made orthogonal by Löwdin's method, and our own script averages over energy, so counts and shares are approximate.", "A shell's centre is the mean energy of the middle 80% of its filled states, over all its element's atoms, and its marks are the means around their 10% and 90% points. Its count includes its share of the bonds, so a formally empty shell has one too.", "Energies are from the valence-band top, and states are counted down to −17 eV. A shell may have gaps between its marks, so its centre is a mean and needn't be a level. Weight in a distant band can pull a mark far out, and the centre too.", "The shares of the highest filled and the lowest empty state are means over any states that are degenerate with them. Those within 0.3 eV can differ, since a flatter band nearby can outweigh that state.", "The rest of the states lies in shells that aren't named, such as most elements' outer s, or in no orbital, as between the atoms. Most metals' empty p shells aren't projected on, so their neighbours' counts and shares take in part of that weight.", "The remaining notes are on the crystal's structure and ground state.", "r²SCAN can choose the wrong magnetic order, or give one to a crystal that really has none."], "caution": "The crystal's structure or ground state is in some doubt; see the notes after the results.", "values": {"filled_shells": {"Al 3p": {"electrons_per_atom": 1.7, "centre_eV": null, "lower_mark_eV": null, "upper_mark_eV": -1.4}, "Cr 3d": {"electrons_per_atom": 4.6, "centre_eV": -1.5, "lower_mark_eV": -4.5, "upper_mark_eV": -0.3}, "S 3p": {"electrons_per_atom": 4.9, "centre_eV": -2.2, "lower_mark_eV": -4.7, "upper_mark_eV": -0.5}}, "shares_within_0.3_eV_of_the_valence_band_top_percent": {"S 3p": 77, "Cr 3d": 19, "Al 3p": 2, "the rest": 2}, "shares_within_0.3_eV_of_the_conduction_band_bottom_percent": {"Cr 3d": 54, "S 3p": 31, "Al 3p": 2, "the rest": 14}, "shares_of_the_highest_filled_state_percent": {"S 3p": 96, "Al 3p": 2, "the rest": 2}, "shares_of_the_lowest_empty_state_percent": {"Cr 3d": 58, "S 3p": 26, "Al 3p": 1, "the rest": 15}}, "structure": {"cell": {"a": 7.184, "c": 17.699}, "sites": [["Mg", "6c", 0, 0, 0.3742], ["Al", "9d", 0.5, 0, 0.5], ["Cr", "3a", 0, 0, 0], ["S", "6c", 0, 0, 0.238], ["S", "18h", 0.1507, 0.8493, 0.0876]], "relaxed_in": "r²SCAN", "starting_structure": "a calculated one from the Materials Project"}, "ground_state": {"method": "r²SCAN", "program": "our DFT code", "energy_above_hull_meV_per_atom": 12, "magnetic_order": "antiferromagnetic"}, "notes_on_the_results": {"notes": ["Part of Al 3p lies far down, among the s bands, which pull its lower mark down to −12.7 eV, and can pull its centre too, which comes out at −6.59 eV, so neither is given as a value.", "The remaining notes are on the crystal's structure and ground state.", "Without a U, the gap in r²SCAN of a compound with moments on an open d shell can be several times too narrow."]}, "run_times": {"this_property": ["Our DFT code, r²SCAN single point with density of states (28 atoms, 4×4×4 k-mesh, 9×9×9 k-mesh for the density of states, spin-polarised): 45 s on 16 vCPUs (AMD EPYC)."]}}